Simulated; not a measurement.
{"formula": "Yb2O3", "space_group": "Ia-3", "property": "Bader charges", "method": {"name": "r²SCAN, with Bader's analysis of the density", "program": "our DFT code", "known_error": "In our tests on over 100 crystals, our DFT code's and VASP's mean charges of an element differed by 0.01 e in the median, and by about 0.3 e at most, in perchlorates, where our DFT code's match a calculation with all the electrons."}, "notes": ["A Bader charge is not an oxidation state: in a salt it's usually smaller, and in an alloy it also counts how the atoms share the space.", "Our own script averages the atoms' charges, and gives any maximum of the density on a bond between two like atoms of a non-metal or metalloid to those atoms.", "The values leave out spin–orbit coupling.", "The remaining notes are on the crystal's structure and ground state.", "r²SCAN binds trivalent Yb too weakly, by about 0.6 eV for each Yb atom beyond its usual error, and divalent YbCl₂ by 0.4, in our tests against measurement. It also puts Yb's filled 4f levels too high, which narrows the gap of a compound of divalent Yb or closes it.", "Beside the open 4f shell of trivalent Ce, Eu or Yb, the gap in r²SCAN usually opens at the 4f levels, and was 4 to 8 times too narrow in our tests on five oxides.", "With spin–orbit coupling a gap in r²SCAN is usually too narrow, so it needn't be nearer the real one than the gap without.", "r²SCAN can choose the wrong magnetic order, or give one to a crystal that really has none."], "caution": "The crystal's structure or ground state is in some doubt; see the notes after the results.", "values": {"mean_charges_e": {"Yb": 2.12, "O": -1.42}, "mean_basin_volumes_Å3": {"Yb": 12.7, "O": 15.0}}, "structure": {"cell": {"a": 10.407}, "sites": [["Yb", "8a", 0, 0, 0], ["Yb", "24d", 0.2825, 0, 0.25], ["O", "48e", 0.098, 0.1402, 0.6307]], "relaxed_in": "r²SCAN", "starting_structure": "a measured one from the Crystallography Open Database"}, "ground_state": {"method": "r²SCAN", "program": "our DFT code", "energy_above_hull_meV_per_atom": 0, "magnetic_order": "ferrimagnetic", "kind_of_order_is_decided_in_this_method": false}, "notes_on_the_results": {"notes": ["The remaining notes are on the crystal's structure and ground state.", "Only estimates put some other structures of this formula higher, so one may still be lower. They rest partly on a stored DFT result in our DFT code's r²SCAN+rVV10, shifted by a fit to the scale of our DFT code's r²SCAN, and partly on a structure that a learned potential relaxed, and DFT didn't.", "The magnetic order is undecided, since the lowest states are too close to rank with confidence.", "The gap depends on the order: in r²SCAN and on the same k-points, another state, with opposed spins and no net moment, has a gap that is 0.11 eV wider.", "The ground state's band edges weren't searched for again with spin–orbit coupling, so its gap with that may be too wide."]}, "run_times": {"this_property": ["Our DFT code, r²SCAN single point with Bader charges (40 atoms, 4×4×4 k-mesh, spin-polarised): 67 s on 16 vCPUs (AMD EPYC)."]}}